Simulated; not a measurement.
{"formula": "YInF6", "space_group": "Fm-3m", "property": "Seebeck coefficient against doping and temperature", "of": {"carriers": "electrons"}, "method": {"name": "Boltzmann equation at a constant relaxation time, on HSE06's bands with spin–orbit coupling, as our own script fitted them to its levels and r²SCAN's", "program": "The DFT code and BoltzTraP2 26.3.1", "known_error": "In our only tests with gaps over 1 eV in r²SCAN, on three oxides and TiCoSb, whose gaps reach 2.2 eV, it fell short of all 14 measured coefficients, typically by a third."}, "notes": ["BoltzTraP2 interpolated the bands from 58 k-points that symmetry leaves distinct, and misses further points near the edges by about 2 meV.", "Each mass is that of one parabolic band with as many electrons and the same conductivity or Seebeck coefficient.", "While one sign of carrier conducts, the coefficient depends on how the relaxation time changes with energy, and not on its length. The second set of values has scattering in proportion to the density of states, which in doped crystals missed measurements by more, nearly always falling short, and sometimes had the wrong sign.", "The highest power factor is sought among the dopings of 10¹⁷ to 10²¹ per cm³ that give the coefficient the carriers' own sign, and leave the Fermi level within 0.5 eV of the gap.", "Doping only moves the Fermi level in the static crystal's bands, which is crude at 10²¹ per cm³. Phonon drag and polarons are left out, and whether the crystal can be so doped or so heated isn't calculated.", "The remaining notes are on the crystal's structure and ground state.", "The gap of a halide in r²SCAN is typically 25 to 35% too narrow, by our tests."], "caution": "Some of these results are doubtful; see the notes after them.", "structure": {"cell": {"a": 8.488}, "sites": [["Y", "4a", 0, 0, 0], ["In", "4b", 0.5, 0.5, 0.5], ["F", "24e", 0.2558, 0, 0]], "relaxed_in": "r²SCAN", "starting_structure": "a calculated one from the Alexandria database"}, "values": {"net_doping_per_cm3": [1e+18, 1e+19, 1e+20, 1e+21], "seebeck_coefficient_microvolt_per_K": {"300 K": [-438, -244, -86, -20], "600 K": [-528, -331, -150, -41], "900 K": [-581, -384, -195, -62]}, "seebeck_coefficient_with_scattering_by_density_of_states_microvolt_per_K": {"300 K": [-388, -200, -58, -5], "600 K": [-478, -283, -109, -9], "900 K": [-529, -332, -147, -15]}, "conductivity_over_relaxation_time_1e18_per_ohm_m_s": {"300 K": [0.043, 0.43, 4.1, 33], "600 K": [0.041, 0.41, 4.0, 32], "900 K": [0.04, 0.4, 3.9, 31]}, "fermi_level_above_the_conduction_band_bottom_eV": {"300 K": [-0.07, 0.0, 0.11, 0.5], "600 K": [-0.19, -0.06, 0.1, 0.49], "900 K": [-0.33, -0.15, 0.06, 0.47]}, "conductivity_mass_in_electron_masses": {"300 K": [0.66, 0.66, 0.68, 0.86], "600 K": [0.68, 0.68, 0.7, 0.87], "900 K": [0.71, 0.71, 0.72, 0.9]}, "seebeck_mass_in_electron_masses": {"300 K": [0.65, 0.65, 0.65, 0.67], "600 K": [0.65, 0.65, 0.66, 0.68], "900 K": [0.66, 0.66, 0.66, 0.7]}, "highest_power_factor_over_relaxation_time_1e10_W_per_m_K2_s": {"300 K": 3.3, "600 K": 9.1, "900 K": 16}, "doping_at_that_power_factor_per_cm3": {"300 K": 5e+19, "600 K": 1e+20, "900 K": 2e+20}, "seebeck_coefficient_at_that_power_factor_microvolt_per_K": {"300 K": -130, "600 K": -134, "900 K": -138}, "gap_of_these_bands_eV": 8.28}, "ground_state": {"method": "r²SCAN", "program": "dft", "energy_above_hull_meV_per_atom": 53, "magnetic_order": "none"}, "notes_on_the_results": {"notes": ["The bands are r²SCAN's, corrected by a fit to HSE06's own levels at 50 k-points. Near the edges the fit misses a point that is left out of it by about 8 meV, on average.", "The bands have a gap of 8.28 eV, against a gap of 6.88 eV in r²SCAN with spin–orbit coupling.", "Within 0.3 eV of their bottom, the conduction bands have minima at Γ (one valley). Near the valence band's top the fit misses one of HSE06's own levels by 30 meV."]}, "run_times": {"this_property": ["r²SCAN+SOC single point with band energies, 4 runs (8 atoms, 4×4×4 k-mesh): from 12 s (bands at 7 k-points) to 19 s (bands at 16 k-points) on 4 vCPUs (Intel Xeon), summing to 58 s.", "r²SCAN+SOC single point with band energies (8 atoms, 4×4×4 k-mesh, bands at 51 k-points): 10 s on 16 vCPUs (Intel Xeon).", "Gaussian-process model of a hybrid's correction to the bands, 3 runs: 1 to 2 s each on 4 vCPUs (AMD EPYC), summing to 5 s.", "HSE06+SOC single point with band energies, 2 runs (8 atoms, 3×3×3 k-mesh, light settings): 33 s (bands at 18 k-points) and 46 s (bands at 28 k-points) on 16 vCPUs.", "BoltzTraP2, band interpolation and Boltzmann transport (8 atoms, 15 bands, 58 irreducible k-points): 6 s on 4 vCPUs (AMD EPYC).", "BoltzTraP2, band interpolation and search for valleys (8 atoms, 15 bands, 58 irreducible k-points): 3 s on 4 vCPUs (AMD EPYC).", "Together these used 29 vCPU-minutes."]}}